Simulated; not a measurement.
{"series": "Cu in place of Co at the grain boundaries of CoSi2 (fluorite)", "what_changes": "the boundary", "about": "These values are gathered from the members' own records, and the series may have further members that aren't given here. A pair of members is compared in the methods that have both. The methods disagree on it if two put it in opposite orders, each by more than any stated margin, and it's otherwise too close to tell if one is within that margin. Signs are counted likewise. A percentage is null where the mean size is within the margin. Agreement between methods doesn't show that they're right.", "quantities": [{"quantity": "segregation energy, in eV: the guest's lowest form at the boundary less its lowest in the bulk, so negative where it's bound", "methods_and_checks": ["r²SCAN relaxations, from a learned potential's search, with the other methods as single points on those structures, scaled to their own lattices. They're at 0 K, with one guest in a small periodic cell. A guest is kept to its named sort of site, in the bulk too, though it may prefer another. In our tests on 6 cases in conducting compounds, twice the area moved the lowest segregation energy by 0.03 eV on average (3% of the mean size, and at most 0.05 eV), and the change in the work of separation by 0.02 eV on average (2% of the mean size, and at most 0.03 eV). Harder searches on other potentials found a form over 0.05 eV lower, in the bulk or at the boundary, in 1 of 20 random cases, and on the faces in 1 of 20. The wider cells were of NiAl, RuAl and TiN, the searches were in those, ZrN and TaN, and neither had a silicide or an antisite. Too few measurements could be compared to pass or fail our segregation energies in conducting compounds. Against the only one, a loosely measured free energy in NiAl, r²SCAN bound the guest too strongly, by 438% of the measured size."], "members": [{"member": "Σ3 (112)[1-10] symmetric tilt boundary", "r²SCAN": -0.2, "PBEsol": -0.22, "RPBE": -0.22}, {"member": "Σ9 (221)[1-10] symmetric tilt boundary", "r²SCAN": -0.05, "PBEsol": -0.07, "RPBE": -0.07}, {"member": "Σ11 (113)[1-10] symmetric tilt boundary", "r²SCAN": -0.01, "PBEsol": -0.04, "RPBE": -0.08}, {"member": "Σ5 (310)[001] symmetric tilt boundary", "r²SCAN": -0.77, "PBEsol": -0.73, "RPBE": -0.74}], "agreement": {"margin": 0.05, "all methods": {"on_each_member's_sign": {"agree": 2, "disagree": 0, "too_close_to_tell": 2}, "on_each_pair's_order": {"agree": 5, "disagree": 0, "too_close_to_tell": 1}}, "PBEsol against r²SCAN": {"on_each_member's_sign": {"agree": 2, "disagree": 0, "too_close_to_tell": 2}, "on_each_pair's_order": {"agree": 5, "disagree": 0, "too_close_to_tell": 1}, "mean_difference": -0.0075, "mean_absolute_difference_as_percent_of_the_mean_size": 10.7, "mean_absolute_difference_in_changes_between_members_as_percent_of_their_mean_size": 8.6}, "RPBE against r²SCAN": {"on_each_member's_sign": {"agree": 2, "disagree": 0, "too_close_to_tell": 2}, "on_each_pair's_order": {"agree": 5, "disagree": 0, "too_close_to_tell": 1}, "mean_difference": -0.02, "mean_absolute_difference_as_percent_of_the_mean_size": 13.6, "mean_absolute_difference_in_changes_between_members_as_percent_of_their_mean_size": 12.3}}}, {"quantity": "change in the ideal work of separation, in eV for each guest, when the boundary is parted into two free faces, with the guest in its lowest form on or just under either face", "methods_and_checks": ["r²SCAN relaxations, from a learned potential's search, with the other methods as single points on those structures, scaled to their own lattices. They're at 0 K, with one guest in a small periodic cell. A guest is kept to its named sort of site, in the bulk too, though it may prefer another. In our tests on 6 cases in conducting compounds, twice the area moved the lowest segregation energy by 0.03 eV on average (3% of the mean size, and at most 0.05 eV), and the change in the work of separation by 0.02 eV on average (2% of the mean size, and at most 0.03 eV). Harder searches on other potentials found a form over 0.05 eV lower, in the bulk or at the boundary, in 1 of 20 random cases, and on the faces in 1 of 20. The wider cells were of NiAl, RuAl and TiN, the searches were in those, ZrN and TaN, and neither had a silicide or an antisite. Too few measurements could be compared to pass or fail our changes to cohesion in conducting compounds. r²SCAN had the right sign for 0 of 2 guests that mechanical tests find to strengthen NiAl's boundaries, or for 2 of 2 with the guest left where the cut finds it. No other compound was checked."], "members": [{"member": "Σ3 (112)[1-10] symmetric tilt boundary", "note": "So its faces are metastable, and the value of a guest that disturbs them is unsure by up to about 0.9 eV.", "r²SCAN": -1.23, "PBEsol": -1.23, "RPBE": -1.08}, {"member": "Σ9 (221)[1-10] symmetric tilt boundary", "r²SCAN": -0.66, "PBEsol": -0.66, "RPBE": -0.67}, {"member": "Σ11 (113)[1-10] symmetric tilt boundary", "note": "In r²SCAN, on the faces, the cell without the guest is magnetic, which may be an artefact. So its faces are metastable, and the value of a guest that disturbs them is unsure by up to about 0.6 eV.", "r²SCAN": -0.99, "PBEsol": -0.99, "RPBE": -0.92}, {"member": "Σ5 (310)[001] symmetric tilt boundary", "note": "In r²SCAN and RPBE, on the faces, the cell without the guest is magnetic, which may be an artefact. So its faces are metastable, and the value of a guest that disturbs them is unsure by up to about 0.6 eV. ", "r²SCAN": -0.51, "PBEsol": -0.6, "RPBE": -0.56}], "agreement": {"margin": 0.05, "all methods": {"on_each_member's_sign": {"agree": 4, "disagree": 0}, "on_each_pair's_order": {"agree": 6, "disagree": 0}}, "PBEsol against r²SCAN": {"on_each_member's_sign": {"agree": 4, "disagree": 0}, "on_each_pair's_order": {"agree": 6, "disagree": 0}, "mean_difference": -0.0225, "mean_absolute_difference_as_percent_of_the_mean_size": 2.7, "mean_absolute_difference_in_changes_between_members_as_percent_of_their_mean_size": 10.8}, "RPBE against r²SCAN": {"on_each_member's_sign": {"agree": 4, "disagree": 0}, "on_each_pair's_order": {"agree": 6, "disagree": 0}, "mean_difference": 0.04, "mean_absolute_difference_as_percent_of_the_mean_size": 8.3, "mean_absolute_difference_in_changes_between_members_as_percent_of_their_mean_size": 27.3}}}]}